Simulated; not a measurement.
{"formula": "SrRh4Si4", "space_group": "P4_2/nmc", "property": "optical response and colour of a metal", "method": {"name": "r²SCAN", "program": "dft", "known_error": "In our tests on 21 metals, its reflectance near 633 nm missed the measured one by 4 percentage points in the median, but by 19 to 28 in copper, TiN and AuAl₂, and in an earlier test by 38 in VN."}, "notes": ["The spectrum is that of independent particles, without local fields or spin–orbit coupling. The free electrons' damping isn't calculated, but taken as 0.1 eV. The transitions between bands are smeared by 0.1 eV, and their lifetimes, which would smooth peaks and dips, are left out.", "A reflectance is a flat surface's at normal incidence, and the colour is that of its mirror reflection in daylight. They and ε are means over polarisations. The film is free-standing and has that mean ε, and the sunlight is AM1.5G. The sphere is far smaller than the wavelength, and a value for a range is a mean over photon energy. The dip is the lowest clear local minimum from 390 to 750 nm, and its place is only rough.", "The lowest plasmon is taken as the first energy at which ε₁ rises through zero with an ε₂ under 2, or under 5 if that zero is sharp. The strongest peak of energy loss can lie far higher. Over 8 eV ε₁ often grazes zero, so the plasmon can be many eV wide, and another zero could have counted. Its energy hasn't been tested against measurement."], "structure": {"origin_choice": 2, "cell": {"a": 5.947, "c": 8.081}, "sites": [["Sr", "2a", 0.75, 0.25, 0.75], ["Rh", "8g", 0.25, 0.0109, 0.6227], ["Si", "8g", 0.25, 0.0502, 0.9206]], "relaxed_in": "r²SCAN", "starting_structure": "a calculated one from the Alexandria database"}, "values": {"unscreened_plasma_energy_of_free_electrons_eV": 3.54, "least_unscreened_plasma_energy_over_polarisations_eV": 3.3, "polarisation_of_plasmon_and_onset": "along c", "lowest_plasmon_eV": 17.72, "interband_onset_eV": null, "reflectance_percent": {"450 nm": 44, "550 nm": 49, "633 nm": 47, "650 nm": 46}, "permittivity_at_633_nm": {"ε1": 2.1, "ε2": 15}, "dip_in_reflectance": {"wavelength_nm": 670, "reflectance_percent": 45}, "interband_ε2": {"0.5 eV": 71, "0.75 eV": 45, "1 eV": 32, "1.25 eV": 27, "1.5 eV": 16, "2 eV": 15, "3 eV": 9.9, "5 eV": 7.0}, "colour_CIELAB": {"L*": 75, "a*": -4, "b*": 4, "C*": 6}, "sunlight_absorbed_by_an_opaque_piece_percent": 44, "daylight_through_a_10_nm_film_percent": 30, "width_of_hyperbolic_range_eV": 0.0, "absorption_of_a_small_sphere_in_water_um2_per_um3": {"400 to 700 nm": 20, "700 to 1350 nm": 7.3}, "mean_interband_ε2_from_800_to_2500_nm": 36}, "ground_state": {"method": "r²SCAN", "program": "dft", "energy_above_hull_meV_per_atom": 96, "magnetic_order": "none"}, "notes_on_the_results": {"notes": ["The free electrons' plasma energy is 3.54 eV (3.3 across c and 4.0 along c). The plasmon is given for light polarised along c, where the crystal conducts best. That polarisation's ε₁ first rises through zero at 2.80 eV, but with an ε₂ of 8.4 that is too damped to count as a plasmon. The lowest zero that is sharp, or has little loss, is the plasmon at 17.72 eV.", "Up to 8 eV, the mean ε₂ of the transitions between bands has a local peak of 15 at 2.1 eV. For light polarised along c, the ε₂ of the transitions between bands is already over 1 at 0.3 eV, the lowest energy that is looked at, so no onset is given. A clear window, in which it stays under 1 just above the plasmon, is looked for only where the plasmon lies under 5 eV.", "At 633 nm, by axis, ε is 3.7 + 15i across c and −1.0 + 15i along c. Depending on the polarisation, it reflects 46% across c and 50% along c, a contrast of 5 points by the unrounded values.", "Between 0.5 and 5 eV, a small sphere of it in water absorbs with its most prominent peak at 3.48 eV, where its cross-section for each volume is 41 μm² per μm³ and ε is 0.10 + 6.7i for the polarisation that absorbs most. The sphere's plasmon needs ε₁ near −3.5 and a small ε₂.", "From 2.81 eV to 3.46 eV, ε₁ is negative for one polarisation and positive for another, and that is the widest of several such stretches. But to count as hyperbolic it has to be larger in size than ε₂ in both, and no such range is 0.05 eV wide. Within that stretch it comes nearest at 3.18 eV, where ε is −0.97 + 9.3i across c and 1.0 + 9.8i along c."]}, "run_times": {"this_property": ["r²SCAN single point with independent-particle optics (18 atoms, 200 k-points, 100-point k-mesh for the optics, 231 bands, k·p interpolation between the k-points): 2.4 min on 4 vCPUs (Intel Xeon)."]}}